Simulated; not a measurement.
{"formula": "NaBaP3O9", "space_group": "P2_12_12_1", "property": "relaxed structure and ground state", "method": {"name": "PBE", "program": "dft", "in_general": "The crystal is relaxed with density functional theory in a plane-wave PAW code, using PBE, a GGA functional, with spin. DFT starts from a learned potential's guess (PET-MAD or PET-OMat) where that lies near the starting structure, and from the starting structure too where the guess goes far. A few collinear magnetic orders are tried wherever a moment survives, and the relaxation keeps the starting symmetry unless such an order lowers it. All this is at 0 K, for perfectly ordered crystals, without zero-point energy, spin–orbit coupling, a Hubbard U or long-range dispersion forces."}, "structure": {"cell": {"a": 5.9, "b": 11.272, "c": 12.481}, "sites": [["Na", "4a", 0.1015, 0.0233, 0.3636], ["Ba", "4a", 0.0983, 0.394, 0.4189], ["P", "4a", 0.087, 0.2964, 0.685], ["P", "4a", 0.1064, 0.6499, 0.6455], ["P", "4a", 0.1117, 0.9103, 0.6293], ["O", "4a", 0.0036, 0.061, 0.9267], ["O", "4a", 0.0105, 0.9923, 0.5472], ["O", "4a", 0.0814, 0.1783, 0.7591], ["O", "4a", 0.0797, 0.3995, 0.7756], ["O", "4a", 0.1133, 0.7766, 0.5819], ["O", "4a", 0.122, 0.8012, 0.8853], ["O", "4a", 0.1642, 0.0574, 0.1782], ["O", "4a", 0.1697, 0.3761, 0.1976], ["O", "4a", 0.1892, 0.6974, 0.1276]], "relaxed_in": "PBE", "starting_structure": "a measured one from the Crystallography Open Database", "before_relaxation": {"space_group": "P2_12_12_1", "cell": {"a": 5.785, "b": 11.055, "c": 12.278}, "sites": [["Na", "4a", 0.1016, 0.0236, 0.3643], ["Ba", "4a", 0.0985, 0.392, 0.4193], ["P", "4a", 0.0905, 0.2992, 0.6863], ["P", "4a", 0.1043, 0.6526, 0.6424], ["P", "4a", 0.1152, 0.9134, 0.629], ["O", "4a", 0.0069, 0.0623, 0.9303], ["O", "4a", 0.0216, 0.9992, 0.5478], ["O", "4a", 0.0799, 0.1804, 0.7622], ["O", "4a", 0.085, 0.4043, 0.7769], ["O", "4a", 0.1114, 0.7794, 0.5791], ["O", "4a", 0.1168, 0.8027, 0.8846], ["O", "4a", 0.1548, 0.0595, 0.1807], ["O", "4a", 0.1622, 0.3703, 0.1937], ["O", "4a", 0.18, 0.6929, 0.1306]]}}, "values": {"volume_Å3_per_atom": 14.82, "density_g_per_cm3": 3.18, "formation_energy_eV_per_atom": -2.416, "band_gap_eV": 5.34, "least_direct_gap_eV": 5.34, "magnetic_order": "none"}, "measured": ["Measured at an unlisted temperature: a = 5.785 Å, b = 11.055 Å and c = 12.278 Å (Martin and Mitschler, Acta Crystallographica B 28, 2348, 1972; COD 2107409). The relaxed volume is 5.7% larger. In the measured cell, the relaxed fractional coordinates put every atom within 0.10 Å of its measured place."], "notes_on_the_results": {"notes": ["Relaxed NaBaP₃O₉: space group P2_12_12_1, 56 atoms in the primitive cell, 14.82 Å³ per atom, 3.18 g/cm³", "Neighbours: Na has 6 O at 2.37 to 2.64 Å [1 more O at 3.22 Å]. Ba has 8 O at 2.69 to 3.07 Å [1 more O at 3.50 Å]. P1, P2 and P3 have 4 O at 1.50 to 1.66 Å. O1, O2, O7 and O8 have 1 P at 1.50 Å, 1 Na at 2.37 to 2.64 Å and 1 Ba at 2.69 to 2.80 Å. O3, O4 and O5 have 2 P at 1.62 to 1.66 Å (125 to 129° apart). O6 and O9 have 1 P at 1.50 to 1.51 Å, 1 Na at 2.58 to 2.61 Å and 2 Ba at 2.78 to 3.07 Å. The shortest Na–Ba distance is 3.99 Å.", "Formation energy: −2.416 eV per atom, from bcc Na (space group Im-3m), bcc Ba (space group Im-3m), black P (space group Cmce; measured enthalpies usually start from red P or else from white P, which lies higher) and O₂ molecules.", "Magnetism: no moments survive from a start with parallel spins.", "Band gap (PBE): 5.34 eV, direct, at Γ."]}, "run_times": {"this_calculation": ["The learned potential PET-MAD, first guess at the structure, which DFT may not use (56 atoms): 19 s on 4 vCPUs (AMD EPYC).", "PBE single point (56 atoms, 12 k-points, spin-polarised): 1.8 min on 4 vCPUs (AMD EPYC).", "PBE single point (56 atoms, 60 k-points): 24 s on 16 vCPUs (AMD EPYC).", "PBE relaxation (56 atoms, 12 k-points, 8 steps): 46 s on 16 vCPUs (AMD EPYC).", "PBE single point with band energies, 2 runs (56 atoms, 12 k-points): 20 s (bands at 10 k-points) and 52 s (bands at 50 k-points) on 16 vCPUs (AMD EPYC).", "Together these used 46 vCPU-minutes."]}}